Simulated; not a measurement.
{"formula": "Y2CuZn2", "space_group": "C2/m", "property": "Bader charges", "method": {"name": "r²SCAN, with Bader's analysis of the density", "program": "our DFT code", "known_error": "In our tests on over 100 crystals, our DFT code's and VASP's mean charges of an element differed by 0.01 e in the median, and by about 0.3 e at most, in perchlorates, where our DFT code's match a calculation with all the electrons."}, "notes": ["Sites are numbered by element in the order of the structure's list, and are given only where an element's atoms differ by 0.05 e or more.", "A Bader charge is not an oxidation state: in a salt it's usually smaller, and in an alloy it also counts how the atoms share the space.", "Our own script averages the atoms' charges, and gives any maximum of the density on a bond between two like atoms of a non-metal or metalloid to those atoms.", "Electrons between the atoms, as in an electride, count as an atom's unless the density has a maximum there."], "values": {"mean_charges_e": {"Y": 1.53, "Cu": -0.93, "Zn": -1.07}, "charges_of_unlike_sites_e": {"Y1": 1.59, "Y2": 1.47, "Zn1": -0.7, "Zn2": -1.43}, "mean_basin_volumes_Å3": {"Y": 17.7, "Cu": 20.0, "Zn": 23.6}}, "structure": {"cell": {"a": 9.867, "b": 4.417, "c": 10.554, "beta": 116.75}, "sites": [["Y", "4i", 0.0163, 0, 0.336], ["Y", "4i", 0.2, 0, 0.112], ["Cu", "4i", 0.2733, 0, 0.651], ["Zn", "4i", 0.3547, 0, 0.4364], ["Zn", "4i", 0.4963, 0, 0.1166]], "relaxed_in": "r²SCAN", "starting_structure": "a calculated one from the Alexandria database"}, "ground_state": {"method": "r²SCAN", "program": "our DFT code", "energy_above_hull_meV_per_atom": 28, "magnetic_order": "none"}, "run_times": {"this_property": ["Our DFT code, r²SCAN single point with Bader charges (10 atoms, 540 k-points): 25 s on 16 vCPUs (AMD EPYC)."]}}